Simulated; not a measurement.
{"material": "amorphous SiO₂/largely crystalline HfO₂ with an oxide layer of 50% Ga and 50% Zr", "family": "dipole layers between amorphous silica and largely crystalline hafnia", "design": {"dopant": "Zr", "codopant": "Ga", "share": 50}, "added_cations_1e14_per_cm2": {"Ga": 3.63, "Zr": 3.63}, "method": "Learned potentials made this structure. NEP89 quenched the two films, and PET-MAD relaxed them, and then, with every mass set to 25 u, melted the middle of the stack at 5000 K, held it at 3200 K for 4.5 ps, cooled it to 1400 K in 9 ps and then to 100 K, and relaxed it. r²SCAN at 500 eV (PAW, Γ point, dipole correction) then relaxed it for up to 12 steps, towards 0.12 eV/Å. Atoms tagged 0 stayed where the potentials put them, and those tagged 2 moved as one body. The undoped stacks' and crystalline oxides' values were calculated beforehand in the DFT code, with the same PAW files. A threshold shift is the vacuum step of a blank, which is the same stack with a layer of HfO₂, less this stack's.", "check_against_measurements": "This method missed its check: for six elements, differences between mean shifts were 0.32 V off, where 0.25 was allowed and predicting no change gives 0.44. That supports a large change's direction, and not its size. The other quantities are unchecked. No measured shift was compared for Ga. No measured shift was compared for Zr.", "limits": "There is no silicon channel, gate metal or fixed charge, and the layer was put at the interface by hand. The potentials have no explicit long-range electrostatics. PET-MAD's energies favour large dipoles more than r²SCAN's do, so it probably exaggerates differences between layers. The slab's free faces can set its gap. The melt's height is fixed by an assumed volume for each oxide, which the added thickness mostly repeats.", "note": "This is one small glass. Its step scatters from glass to glass by 0.6 to 1.2 V, depending on the layer, so only the mean of many is a prediction. A state's shares are as the DFT code divides it among the atoms, and another division would give other shares.", "zero_of_the_shifts": "The blank only adds HfO₂ to HfO₂, which should shift nothing, yet its vacuum step lies 0.26 ± 0.05 V from that of the stack with no layer, for an unknown cause. So the zero of these shifts is unsure by about that much, and those from the blank were mostly more negative than the measured ones.", "threshold_shift_of_all_cells_V": {"mean": 0.006, "standard_error": 0.062, "cells": 125, "mean_from_the_stack_with_no_layer": 0.278}, "r2SCAN": {"vacuum_step_hafnia_less_silica_eV": -1.774, "slab_gap_eV": 3.863, "highest_filled_state_shares": {"O": 0.95, "Si": 0.01, "Hf": 0.03, "Zr": 0.01, "Ga": 0.01}, "lowest_empty_state_shares": {"O": 0.39, "Si": 0.02, "Hf": 0.09, "Zr": 0.3, "Ga": 0.2}, "threshold_shift_V": -0.122, "largest_force_left_eV_per_angstrom": 0.037, "dopants": {"Ga": {"effective_coordination_number": 4.02, "oxygen_bond_angstrom": 1.869, "share_of_its_oxygens_on_Si": 0.43, "share_of_its_oxygens_on_Hf": 0.36}, "Zr": {"effective_coordination_number": 5.14, "oxygen_bond_angstrom": 2.09, "share_of_its_oxygens_on_Si": 0.35, "share_of_its_oxygens_on_Hf": 0.55}}, "Si_O_Si_bridges": 39, "oxygens_on_one_Si": 18, "O_O_bonds": 0}, "structure_from_the_learned_potentials": {"cell_angstrom": [10.5, 10.5, 29.0], "elements": "O O O O Si Si O Si Si Si Si O O Si O O O O Si O O O Si O O O Si Si O Si Si Si Si O O O O Si O O O Si O Si O O O O Si O O O O O O Si Si O Si O O O O O Si O O O O Si O O Hf O O O O O O O O O O O O O O Hf O Hf O Hf O O Hf O O O O O Hf Hf O Hf O O O O O Hf O Hf Hf Hf O Hf O Hf O Hf O O O O O O Hf Hf Hf O Hf O O O Hf Hf Hf O O O O Hf Hf O Zr O O O O Zr O Ga O O O Ga O Ga Ga O O O O Zr O Zr", "tags": "1110011010111111010010010010010001010111011110111000001101001110101001011121111211222112221122121211212122222221122212121212111222121121211211121111111111111111111111", "positions_angstrom": [[1.584, 2.863, 10.04], [7.802, 0.751, 18.244], [8.832, 3.048, 15.2], [1.158, 9.436, 7.37], [10.282, 9.322, 8.176], [2.766, 6.547, 14.561], [10.098, 9.633, 12.465], [3.871, 9.848, 6.684], [9.808, 9.991, 14.016], [7.702, 5.45, 6.635], [3.675, 0.277, 9.576], [3.582, 6.954, 10.684], [1.456, 5.221, 11.158], [6.697, 0.128, 17.165], [6.62, 6.118, 16.089], [8.47, 2.22, 12.514], [6.388, 6.367, 6.436], [10.034, 1.383, 10.512], [8.786, 3.986, 9.028], [4.925, 8.612, 6.514], [10.212, 4.629, 9.33], [4.45, 1.598, 9.005], [5.206, 7.167, 7.197], [8.773, 7.631, 11.49], [5.641, 7.363, 8.762], [8.546, 9.056, 5.596], [2.235, 6.57, 11.563], [4.771, 2.083, 7.492], [7.656, 3.997, 5.901], [1.216, 4.395, 9.825], [1.164, 9.407, 5.758], [3.706, 4.853, 8.092], [9.131, 0.048, 5.999], [4.777, 5.034, 9.358], [3.899, 6.18, 7.156], [8.112, 3.305, 10.299], [9.299, 10.493, 7.628], [8.543, 1.872, 10.965], [6.69, 9.167, 12.038], [2.725, 6.102, 13.019], [9.624, 7.906, 7.715], [10.172, 8.504, 11.282], [1.078, 7.714, 11.502], [7.224, 7.632, 12.079], [4.816, 10.248, 10.618], [0.422, 7.996, 5.35], [2.229, 0.489, 10.309], [6.204, 6.661, 11.214], [5.05, 6.514, 10.048], [3.931, 3.467, 7.26], [6.352, 2.299, 7.36], [4.395, 0.877, 6.449], [0.125, 0.099, 5.292], [2.744, 9.601, 5.499], [7.111, 7.176, 13.674], [1.124, 1.575, 10.907], [9.46, 7.758, 6.08], [0.133, 4.268, 13.682], [7.792, 2.586, 6.706], [8.871, 6.288, 5.859], [4.352, 6.15, 14.927], [7.398, 0.75, 10.6], [1.43, 7.916, 17.218], [8.246, 1.367, 5.717], [6.177, 0.07, 11.433], [8.867, 2.793, 7.917], [1.224, 1.788, 12.49], [2.251, 5.004, 8.791], [7.91, 5.144, 8.241], [9.259, 4.501, 14.446], [3.472, 9.816, 8.272], [10.294, 9.196, 9.804], [8.501, 2.457, 17.084], [7.153, 9.24, 16.465], [1.541, 9.411, 23.705], [4.291, 7.27, 17.947], [6.913, 7.681, 19.048], [10.085, 3.753, 17.622], [1.908, 0.0, 17.128], [6.783, 5.912, 23.708], [3.584, 9.501, 19.721], [3.053, 2.404, 20.161], [1.855, 7.66, 21.888], [9.599, 9.416, 23.655], [9.595, 5.92, 23.662], [10.086, 1.035, 17.312], [5.329, 10.497, 18.0], [5.636, 0.663, 23.276], [4.386, 4.17, 21.695], [8.228, 5.916, 22.186], [4.019, 9.109, 16.061], [3.143, 8.962, 17.743], [4.386, 0.663, 21.69], [7.111, 4.165, 21.892], [7.037, 4.058, 19.556], [7.11, 0.664, 21.892], [3.222, 5.956, 20.114], [4.342, 5.923, 23.653], [8.306, 5.679, 20.089], [5.857, 1.18, 12.671], [5.64, 4.164, 23.28], [4.39, 1.047, 19.472], [7.11, 7.665, 21.894], [3.754, 4.18, 19.325], [1.859, 0.663, 21.888], [9.638, 0.664, 21.702], [9.597, 2.414, 23.657], [6.784, 9.415, 23.708], [1.856, 4.167, 21.882], [2.974, 9.412, 22.172], [4.342, 9.415, 23.645], [9.45, 0.576, 19.518], [1.406, 2.173, 17.624], [0.393, 0.662, 23.283], [9.637, 4.167, 21.703], [5.635, 7.664, 23.28], [5.563, 2.662, 19.599], [0.394, 4.163, 23.284], [0.492, 2.023, 19.523], [0.391, 7.661, 23.286], [10.343, 9.402, 18.849], [1.54, 5.909, 23.706], [8.333, 9.461, 20.192], [1.54, 2.416, 23.699], [1.813, 2.773, 15.697], [8.559, 2.665, 19.975], [7.332, 2.031, 14.063], [2.976, 5.914, 22.175], [8.226, 9.414, 22.184], [4.343, 2.415, 23.644], [10.468, 4.07, 19.649], [6.784, 2.414, 23.704], [9.413, 5.734, 15.543], [0.634, 10.486, 14.858], [8.228, 2.414, 22.182], [8.901, 7.633, 19.406], [2.975, 2.416, 22.17], [7.354, 3.894, 17.68], [5.559, 5.379, 19.534], [9.638, 7.661, 21.702], [1.796, 4.109, 18.574], [0.115, 9.46, 16.842], [5.132, 7.274, 19.752], [4.385, 7.663, 21.692], [2.739, 9.971, 14.784], [1.905, 5.72, 15.68], [5.776, 3.534, 14.668], [9.59, 8.655, 14.994], [4.187, 1.139, 15.135], [3.965, 2.983, 15.771], [3.472, 2.048, 17.753], [1.467, 3.07, 13.78], [3.332, 3.164, 13.62], [4.322, 4.444, 17.297], [6.862, 1.396, 16.105], [6.33, 5.329, 14.365], [9.297, 7.579, 17.33], [4.884, 6.079, 16.709], [4.076, 1.5, 13.24], [7.898, 4.686, 13.59], [3.289, 10.413, 12.975], [8.484, 0.357, 14.264], [0.063, 6.067, 19.057], [7.958, 7.603, 15.708], [2.248, 8.064, 14.49], [0.415, 5.994, 17.05]]}, "structure_after_r2SCAN": {"cell_angstrom": [10.5, 10.5, 29.0], "elements": "O O O O Si Si O Si Si Si Si O O Si O O O O Si O O O Si O O O Si Si O Si Si Si Si O O O O Si O O O Si O Si O O O O Si O O O O O O Si Si O Si O O O O O Si O O O O Si O O Hf O O O O O O O O O O O O O O Hf O Hf O Hf O O Hf O O O O O Hf Hf O Hf O O O O O Hf O Hf Hf Hf O Hf O Hf O Hf O O O O O O Hf Hf Hf O Hf O O O Hf Hf Hf O O O O Hf Hf O Zr O O O O Zr O Ga O O O Ga O Ga Ga O O O O Zr O Zr", "tags": "1110011010111111010010010010010001010111011110111000001101001110101001011121111211222112221122121211212122222221122212121212111222121121211211121111111111111111111111", "positions_angstrom": [[1.66, 2.835, 10.026], [8.098, 0.566, 18.168], [9.072, 2.934, 15.141], [1.158, 9.436, 7.37], [10.282, 9.322, 8.176], [3.015, 6.422, 14.482], [10.227, 9.56, 12.428], [3.871, 9.848, 6.684], [10.043, 9.898, 13.992], [7.702, 5.45, 6.635], [3.749, 0.246, 9.572], [3.661, 6.903, 10.673], [1.488, 5.17, 11.159], [6.982, -0.02, 17.086], [6.889, 5.965, 15.993], [8.63, 2.079, 12.454], [6.388, 6.367, 6.436], [10.142, 1.338, 10.431], [8.786, 3.986, 9.028], [4.925, 8.612, 6.514], [10.229, 4.587, 9.34], [4.45, 1.598, 9.005], [5.206, 7.167, 7.197], [8.903, 7.544, 11.433], [5.641, 7.363, 8.762], [8.546, 9.056, 5.596], [2.327, 6.486, 11.546], [4.771, 2.083, 7.492], [7.656, 3.997, 5.901], [1.238, 4.356, 9.823], [1.164, 9.407, 5.758], [3.706, 4.853, 8.092], [9.131, 0.048, 5.999], [4.815, 5.001, 9.329], [3.899, 6.18, 7.156], [8.159, 3.253, 10.3], [9.299, 10.493, 7.628], [8.651, 1.802, 10.89], [6.818, 9.067, 11.955], [2.892, 5.95, 12.958], [9.624, 7.906, 7.715], [10.29, 8.435, 11.249], [1.195, 7.652, 11.49], [7.356, 7.535, 12.01], [4.948, 10.208, 10.55], [0.422, 7.996, 5.35], [2.323, 0.447, 10.327], [6.31, 6.572, 11.162], [5.114, 6.467, 10.03], [3.931, 3.467, 7.26], [6.352, 2.299, 7.36], [4.395, 0.877, 6.449], [0.125, 0.099, 5.292], [2.744, 9.601, 5.499], [7.292, 7.058, 13.596], [1.215, 1.534, 10.88], [9.46, 7.758, 6.08], [0.395, 4.172, 13.68], [7.792, 2.586, 6.706], [8.871, 6.288, 5.859], [4.608, 6.034, 14.822], [7.535, 0.661, 10.504], [1.758, 7.779, 17.137], [8.246, 1.367, 5.717], [6.329, -0.022, 11.351], [8.867, 2.793, 7.917], [1.314, 1.717, 12.465], [2.251, 5.004, 8.791], [7.91, 5.144, 8.241], [9.501, 4.382, 14.4], [3.472, 9.816, 8.272], [10.371, 9.162, 9.794], [8.822, 2.292, 17.017], [7.435, 9.09, 16.392], [1.938, 9.213, 23.643], [4.606, 7.119, 17.855], [7.252, 7.484, 18.992], [10.416, 3.577, 17.549], [2.235, -0.148, 17.05], [7.18, 5.715, 23.646], [3.98, 9.278, 19.674], [3.418, 2.208, 20.093], [2.252, 7.463, 21.826], [9.996, 9.218, 23.593], [9.992, 5.722, 23.6], [10.4, 0.873, 17.28], [5.594, 10.312, 17.89], [6.033, 0.465, 23.214], [4.783, 3.972, 21.633], [8.625, 5.719, 22.124], [4.315, 8.944, 15.934], [3.502, 8.834, 17.648], [4.783, 0.466, 21.628], [7.508, 3.967, 21.83], [7.373, 3.888, 19.506], [7.507, 0.467, 21.83], [3.586, 5.761, 20.046], [4.739, 5.725, 23.591], [8.684, 5.475, 20.025], [6.064, 1.064, 12.614], [6.037, 3.967, 23.217], [4.749, 0.87, 19.418], [7.507, 7.467, 21.832], [4.096, 3.988, 19.227], [2.256, 0.465, 21.826], [10.035, 0.467, 21.64], [9.994, 2.217, 23.594], [7.182, 9.217, 23.646], [2.253, 3.969, 21.82], [3.371, 9.215, 22.11], [4.74, 9.218, 23.583], [9.777, 0.404, 19.443], [1.739, 2.002, 17.573], [0.79, 0.465, 23.221], [10.034, 3.969, 21.641], [6.032, 7.466, 23.218], [5.931, 2.459, 19.526], [0.791, 3.966, 23.221], [0.831, 1.848, 19.469], [0.788, 7.464, 23.224], [10.681, 9.233, 18.778], [1.937, 5.712, 23.644], [8.69, 9.277, 20.128], [1.937, 2.219, 23.637], [2.103, 2.631, 15.656], [8.902, 2.473, 19.909], [7.547, 1.916, 14.026], [3.373, 5.717, 22.112], [8.623, 9.217, 22.122], [4.74, 2.218, 23.582], [10.793, 3.895, 19.568], [7.181, 2.216, 23.641], [9.663, 5.609, 15.502], [0.903, 10.351, 14.807], [8.625, 2.216, 22.12], [9.236, 7.453, 19.33], [3.372, 2.218, 22.108], [7.71, 3.738, 17.637], [5.9, 5.203, 19.419], [10.035, 7.464, 21.64], [2.129, 3.917, 18.543], [0.432, 9.3, 16.776], [5.444, 7.104, 19.66], [4.782, 7.465, 21.63], [3.002, 9.834, 14.707], [2.198, 5.583, 15.627], [6.02, 3.433, 14.582], [9.836, 8.538, 14.934], [4.472, 1.002, 15.04], [4.253, 2.837, 15.688], [3.811, 1.91, 17.687], [1.701, 2.947, 13.753], [3.559, 3.031, 13.552], [4.613, 4.301, 17.205], [7.102, 1.281, 16.068], [6.577, 5.23, 14.249], [9.615, 7.448, 17.258], [5.157, 5.932, 16.602], [4.299, 1.385, 13.155], [8.161, 4.582, 13.524], [3.463, 10.326, 12.893], [8.754, 0.292, 14.297], [0.397, 5.907, 18.965], [8.235, 7.448, 15.659], [2.48, 7.935, 14.406], [0.707, 5.876, 16.965]]}, "run_times": ["melt and quench of 2 cells with the learned potential PET-MAD, 64 runs (166 atoms): 2,154 to 4,766 s each on 4 vCPUs (AMD EPYC, Intel Xeon).", "r²SCAN relaxation, 128 runs (166 atoms): 99 to 749 s each on 16 vCPUs (AMD EPYC, Intel Xeon).", "HSE06 single point, 4 runs (166 atoms): 464 to 892 s each on 16 vCPUs (AMD EPYC, Intel Xeon)."]}